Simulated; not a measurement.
{"formula": "VCo5Al4", "space_group": "P4/mmm", "property": "electric field gradients and quadrupole couplings", "method": {"name": "r²SCAN", "program": "dft", "known_error": "In our tests on 74 crystals, none a known magnet or with a U, 83 quadrupole couplings lay typically 10% from the measured ones, but small ones can be far off, and in four salts with nearly degenerate d orbitals Fe's Mössbauer splittings were mostly 1.6 to 3 times too large."}, "notes": ["The gradients are for atoms at rest. Vzz is the tensor's principal value of largest size. A coupling is the size of eQVzz/h, for the isotope's tabulated quadrupole moment Q (Stone, IAEA, INDC(NDS)-0833, 2021). A site's number counts its element's sites in the structure's order.", "The gradients are those of the magnetic state, whose order, uneven filling of the orbitals or slight distortion can give a site a gradient or an asymmetry that the structure's symmetry forbids. Where it makes a site's atoms differ, the largest is given. An NQR line leaves out the hyperfine field of that order, which would split it.", "The remaining notes are on the crystal's structure and ground state.", "r²SCAN puts the magnetic metals Cr, Fe and Co too low in energy beside many of their compounds, so one that has been made can seem unstable, most of all where that element is among its competing phases.", "r²SCAN can give a metal moments that are too large, or that the real one lacks, and can choose the wrong order."], "caution": "Some of these results are doubtful; see the notes after them.", "values": {"sites": {"V": {"Vzz_1e21_V_per_m2": 2.22, "asymmetry": 0.22, "isotope": "51V", "quadrupole_coupling_size_MHz": 2.8, "highest_NQR_line_MHz": 0.596}, "Co1": {"Vzz_1e21_V_per_m2": 0.53, "asymmetry": 0.94, "isotope": "59Co", "quadrupole_coupling_size_MHz": 5.43, "highest_NQR_line_MHz": 1.05}, "Co2": {"Vzz_1e21_V_per_m2": -0.81, "asymmetry": 0.49, "isotope": "59Co", "quadrupole_coupling_size_MHz": 8.22, "highest_NQR_line_MHz": 1.72}, "Co3": {"Vzz_1e21_V_per_m2": -0.65, "asymmetry": 0.48, "isotope": "59Co", "quadrupole_coupling_size_MHz": 6.56, "highest_NQR_line_MHz": 1.37}, "Al1": {"Vzz_1e21_V_per_m2": -0.55, "asymmetry": 0.49, "Vzz_axis": "along c", "isotope": "27Al", "quadrupole_coupling_size_MHz": 1.95, "highest_NQR_line_MHz": 0.562}, "Al2": {"Vzz_1e21_V_per_m2": 0.13, "asymmetry": 0.0, "Vzz_axis": "at right angles to c", "isotope": "27Al", "quadrupole_coupling_size_MHz": 0.45, "highest_NQR_line_MHz": 0.135}}}, "structure": {"cell": {"a": 2.834, "c": 14.414}, "sites": [["V", "1a", 0, 0, 0], ["Co", "1d", 0.5, 0.5, 0.5], ["Co", "2h", 0.5, 0.5, 0.0985], ["Co", "2h", 0.5, 0.5, 0.3021], ["Al", "2g", 0, 0, 0.2036], ["Al", "2g", 0, 0, 0.4011]], "relaxed_in": "r²SCAN", "starting_structure": "a calculated one from the Alexandria database"}, "ground_state": {"method": "r²SCAN", "program": "dft", "energy_above_hull_meV_per_atom": 39, "magnetic_order": "antiferromagnetic", "kind_of_order_is_decided_in_this_method": false}, "notes_on_the_results": {"notes": ["By Löwdin's projections, Al1's p orbital along the axis of Vzz holds 0.91 electrons, and the two across it 0.81 each on average; Al2's p orbital along the axis of Vzz holds 0.79 electrons, and the two across it 0.81 each on average. These counts move charge from anions to cations, so they compare only between sites with like neighbours, and to about 0.03 electron. In our tests an imbalance of under 0.2 electron followed the gradient poorly.", "At V, Co1, Co2 and Co3, a coarser mesh of k-points may change the gradient by up to a quarter, or by 0.04 × 10²¹ V/m² where it is small.", "Where the asymmetry is near 1, Vzz's sign and axis say little.", "The remaining notes are on the crystal's structure and ground state.", "The magnetic order is undecided, since the lowest states are too close to rank with confidence.", "In its magnetic order, a distortion strains the crystal by up to 1.0%, which is averaged out in the structure that is given."]}, "run_times": {"this_property": ["r²SCAN single point with electric field gradients, 2 runs (20 atoms, spin-polarised): 68 s (459 k-points) and 2.6 min (880 k-points) on 16 vCPUs (AMD EPYC).", "r²SCAN single point (20 atoms, 392 k-points, spin-polarised): 2.2 min on 16 vCPUs (AMD EPYC).", "Together these used 95 vCPU-minutes."]}}